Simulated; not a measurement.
{"film": "amorphous In–Ga oxide (In:Ga = 2:1)", "defect": "an oxygen vacancy", "series": "Oxygen vacancies in amorphous In–Ga oxide (In:Ga = 2:1), from site to site", "method": "Plane-wave PAW DFT in our DFT code, at the one k-point (¼, ¼, ¼) and at the film's own fixed lattice. r²SCAN found the structures, with the middle of a smooth cutoff at 330 eV in the searches and then at 540 eV. HSE06, DD-PBE0 and HISS are single points at those structures, at 510 eV. DD-PBE0 has 1/ε∞ = 0.259 of exact exchange, by the film's calculated ε∞, and HISS is a double range-separated hybrid. An even number of electrons was relaxed without spin, and then tested for a lower magnetic state in r²SCAN, but in the hybrids only at saddles with a narrow gap. \"HSE06, relaxed\" is no single point, but has each structure converged again in HSE06. At each charge DFT relaxed starting structures about the site, and for a full shell that stayed there a learned potential proposed more. The lowest form at the site was taken, which needn't be the lowest in the cell. Where hops were searched, it then settled, step by step, into any lower minimum that it reaches with its electrons kept, either over less than 0.2 eV or, if that minimum is no hop away, by a way no higher than its lowest hop. Values are for the settled form unless they say otherwise. A vacancy lies at that O site of the perfect film which is left over when all O are matched to those by the least movement, so it can move while trapped electrons stay on some of the same metals. An ionised one often settles at another site, and its main level then includes that move. Annealing, which wasn't done, would let an ionised one find lower sites and the glass close up further about it, and so raise its levels. A formation energy has the Fermi level at the conduction edge, counts O from ½O₂ and H from ½H₂ at rest, and has Kumagai and Oba's correction for a charge's images. A level (q/q′) is the Fermi level at which those charges tie. Levels are counted from the same method's conduction edge in the perfect cell, with its atoms at rest, so a negative one is in the gap and a positive one in the band. That edge is at Γ, from a 2×2×2 mesh. Electrons that spread over more than a quarter of the atoms are the band's, and give no value. Atoms' shares and charges, lengths and harmonic wavenumbers are r²SCAN's. A free energy adds the ideal gas and three modes for each atom that comes or goes, and no other change in the film's vibrations or edges. To see whether the glass itself had relaxed, each full shell's form was undone, with any missing O put back in the best of up to 25 holes. A form one hop away wasn't, and may include such a gain. It's the end of one of the lowest few hops, and others may end lower. In, Ga and Zn count as bonded to O within 2.65, 2.35 and 2.5 Å, and to H within 2.45, 2.2 and 2.25. A bond to O is broken or made if it passes that by 0.15 Å on both sides. Coordinates are in Å from the O, the vacant site, the H or the middle of two H.", "film's_making": "The film is modelled by 8 cubic, periodic and stoichiometric cells of 180 atoms, with no surface and no hydrogen of their own. A learned potential cooled each from a melt, at 10 K/ps from 1,900 to 700 K, at no pressure. r²SCAN relaxed the cells to zero pressure, though a cube keeps a shear stress of about 1 GPa, and aged them: it put a vacancy (neutral, and +2) or a proton at each O, or a hydride beside each metal atom, relaxed, undid that and relaxed again, and kept any form that was over 0.04 eV lower with no O–O or metal–metal bond. A wider search can still find lower ones. A sputtered or ALD film isn't made so, and its structure may differ.", "known_errors": "At 34 sites r²SCAN's search was repeated with twice the effort and another seed. Of their 60 forms, 49 kept their energy within 0.05 eV. Seven came out lower, by up to 0.4 eV (about 30% of r²SCAN's gap), and four higher, by up to 0.75. Forms in five compositions were relaxed again in cells eight times as large, in r²SCAN at the lower cutoff and with no new search. Some bare vacancies then gave their electrons to the band, and fell by 0.4 to 1.5 eV (30% of r²SCAN's gap or more), so the small cell can hold forms that a film wouldn't. They were all three neutral ones whose filled level lay within 0.3 eV of the conduction edge, three of 13 from there to 0.7, and seven of nine at +1 within 0.6, but none of 13 deeper forms. With electrons kept at the defect, 39 levels moved by 0.05 eV (root mean square; 4% of that gap), and 81 formation energies by 0.06, but 20 others, in which more than five atoms move over 0.5 Å, by 0.18 (15%). At the same structures, 16 r²SCAN levels differed in VASP by 0.04 eV, and 40 formation energies by 0.07 (root mean squares; 3 and 5% of the gap). From each method's conduction edge, 29 levels lay on average 0.57 eV higher in r²SCAN than in the RPA with G₀W₀'s edge, and 0.40 higher in HSE06 (19 and 14% of G₀W₀'s gap). DD-PBE0's and HISS's differed from the RPA's by 2 and 5% of it (root mean squares), though their gaps are 17% wider. Where the ionised vacancy barely stays at its site, how far it settles depends on the search. ", "lab_check": "We found no measured thermodynamic level or formation energy of this defect in an amorphous film, so those and their trends with composition are unchecked. In crystalline ZnO, each method makes the vacancy deep, with no stable +1 charge, as is observed. Its filled level's depth there was 32% (1.0 eV) less than its absorption peak's energy in HSE06, which misses our bar of 0.8 eV, and 9 to 11% less in DD-PBE0 and HISS. With no bar set, 53 neutral vacancies' filled levels in amorphous InGaZnO₄ were compared with the mean optical depths of states in two sorts of transistor, which were put down to vacancies only by comparison with DFT. On average HSE06's were 17 and 31% too shallow, DD-PBE0's 36 and 13% too deep, and HISS's within 15%. HSE06's gap of amorphous InGaZnO₄ is 21% under measured ones, and DD-PBE0's and HISS's are 8 to 9% over.", "cell": {"atoms": "In48 Ga24 O108", "side_Å": 13.2, "film's_density_g/cm³": 6.44}, "site": "cell 5, site 160 (InGa2), an O that was chosen at random, apart from its cell's others, but its defect then led to a lower form of the cell, in which it needn't be a typical one", "that_O_in_the_perfect_film": {"its_metals_(and_how_many_O_each_has)": "Ga at 1.82 Å (4 O), Ga at 1.92 Å (6 O), In at 2.15 Å (6 O)", "Bader_charge_e": -1.32, "electron's_potential_energy_over_the_mean_at_O_eV": 0.01, "atoms_within_3.5_Å_xyz": "O 0.00 0.00 0.00; Ga -1.58 0.39 0.82; Ga 1.17 -1.53 0.00; In 0.43 1.29 -1.66; O 2.21 -0.22 -1.39; O 0.38 -2.30 -1.50; O 2.39 -0.37 1.47; O -2.82 -0.05 -0.50; O -1.47 2.06 1.63; O 0.13 -2.75 1.24; In -1.65 -1.76 -1.84; O -1.09 0.06 -2.85; O -2.15 -0.71 2.14; O -1.41 2.52 -1.24; O 2.02 2.43 -0.66"}, "cell's_gap_eV": {"r²SCAN": 1.28, "HSE06": 2.28, "DD-PBE0": 3.06, "HISS": 3.23, "HSE06, relaxed": 2.35}, "calculated_static_permittivity_in_the_correction": 14.8, "charges": [{"charge": "+2", "starting_structures": "27, of which 6 went to another place or bonding", "has_settled_at_another_O_site": {"its_metals_(and_how_many_O_each_has)": "Ga at 1.87 Å (4 O), In at 2.08 Å (6 O), In at 2.19 Å (5 O), In at 2.46 Å (6 O)", "Bader_charge_e": -1.31, "electron's_potential_energy_over_the_mean_at_O_eV": -0.11}, "from_the_chosen_site_Å": 2.87, "film's_change": {"furthest_move": "O by 2.75 Å", "move_over_0.5_Å": "8 O, 1 In and 2 Ga", "bonds_broken": "6 In–O and 3 Ga–O", "bonds_made": "7 In–O and 4 Ga–O"}, "atoms_within_3.5_Å_xyz": "O -0.02 -0.57 2.24; O 0.35 -2.30 0.23; In 0.09 1.60 -1.78; Ga 1.56 0.33 1.88; In -1.49 -1.71 1.11; In 1.33 -1.63 -1.49; O 1.70 0.33 -2.01; O -2.70 -0.54 -0.32; O 2.72 0.03 0.53; O -1.66 2.12 -0.70; O 1.50 2.81 -0.72; O -0.74 0.16 -3.21; Ga -3.12 1.19 -0.03; O 1.35 2.13 2.25", "formation_energy_eV": {"r²SCAN": 2.5, "HSE06": 2.82, "DD-PBE0": 3.54, "HISS": 4.15, "HSE06, relaxed": 2.78}, "of_which_the_images'_correction_in_r²SCAN_eV": 0.31, "a_lower_form_one_hop_away": {"hop": "the vacancy moves", "barrier_in_r²SCAN_eV": 0.44, "formation_energy_eV": {"r²SCAN": 2.1, "HSE06": 2.28, "DD-PBE0": 2.99, "HISS": 3.45, "HSE06, relaxed": 2.34}}, "formation_energy_at_the_chosen_site,_before_it_settles_eV": {"r²SCAN": 4.17, "HSE06": 4.26, "DD-PBE0": 4.97, "HISS": 5.37, "HSE06, relaxed": 4.32}}, {"charge": "+1", "starting_structures": "3, of which 1 gave electrons to the conduction band", "trapped_electrons": {"of_the_highest_filled_level": "Ga with 3 O has 28% (and gains 0.49 e), In with 5 O has 9% (and gains 0.15 e)", "closest_of_those_metals": "Ga–In at 3.39 Å, against 3.32 in the perfect film"}, "film's_change": {"furthest_move": "O by 0.35 Å", "bonds_made": "1 Ga–O"}, "trapped_electrons'_Kohn–Sham_level_eV": {"r²SCAN": -0.56, "HSE06": -1.03, "DD-PBE0": -1.75, "HISS": -1.59, "HSE06, relaxed": -0.99}, "formation_energy_eV": {"r²SCAN": 4.33, "HSE06": 4.4, "DD-PBE0": 4.78, "HISS": 5.29, "HSE06, relaxed": 4.38}, "of_which_the_images'_correction_in_r²SCAN_eV": 0.1}, {"charge": "0", "starting_structures": "31", "trapped_electrons": {"of_the_highest_filled_level": "Ga with 3 O has 25% (and gains 0.77 e), In with 5 O has 12% (and gains 0.35 e)", "closest_of_those_metals": "Ga–In at 2.93 Å, against 3.32 in the perfect film"}, "film's_change": {"furthest_move": "O by 0.36 Å", "bonds_made": "1 Ga–O"}, "atoms_within_3.5_Å_xyz": "Ga -1.29 0.36 0.66; In 0.37 1.29 -1.57; Ga 1.32 -1.62 0.03; O 2.21 -0.27 -1.31; O 0.40 -2.21 -1.46; O 2.24 -0.42 1.41; O -2.72 -0.06 -0.56; O -1.40 2.04 1.56; O -2.04 -0.66 2.04; O 0.16 -2.74 1.21; In -1.63 -1.72 -1.88; O -1.10 0.10 -2.88; O 2.04 2.41 -0.63; O -1.42 2.68 -1.33", "trapped_electrons'_Kohn–Sham_level_eV": {"r²SCAN": -0.57, "HSE06": -1.07, "DD-PBE0": -1.78, "HISS": -1.56, "HSE06, relaxed": -1.13}, "formation_energy_eV": {"r²SCAN": 4.19, "HSE06": 4.06, "DD-PBE0": 4.11, "HISS": 4.66, "HSE06, relaxed": 4.06}, "a_lower_form_one_hop_away": {"hop": "the vacancy moves", "barrier_in_r²SCAN_eV": 1.12, "formation_energy_eV": {"r²SCAN": 3.94, "HSE06": 3.75, "DD-PBE0": 3.8, "HISS": 4.34, "HSE06, relaxed": 3.69}}}], "level_(+2/0)_from_the_conduction_edge_eV": {"r²SCAN": 0.84, "HSE06": 0.62, "DD-PBE0": 0.28, "HISS": 0.25, "HSE06, relaxed": 0.64}, "that_level_with_the_lower_forms_one_hop_away_eV": {"r²SCAN": 0.92, "HSE06": 0.73, "DD-PBE0": 0.4, "HISS": 0.44, "HSE06, relaxed": 0.67}, "stable_charge_at_the_conduction_edge,_before_any_hop": {"r²SCAN": "+2", "HSE06": "+2", "DD-PBE0": "+2", "HISS": "+2", "HSE06, relaxed": "+2"}, "those_methods_agree_on_it": true, "levels_with_every_charge_at_the_chosen_site_eV": {"(+2/0)": {"r²SCAN": 0.01, "HSE06": -0.1, "DD-PBE0": -0.43, "HISS": -0.35, "HSE06, relaxed": -0.13}, "(+2/+1)": {"r²SCAN": 0.16, "HSE06": 0.13, "DD-PBE0": -0.19, "HISS": -0.08, "HSE06, relaxed": 0.06}, "(+1/0)": {"r²SCAN": -0.14, "HSE06": -0.33, "DD-PBE0": -0.67, "HISS": -0.63, "HSE06, relaxed": -0.33}}, "correlation_energy_U_there,_the_second_electron's_level_less_the_first's_eV": {"r²SCAN": -0.29, "HSE06": -0.47, "DD-PBE0": -0.48, "HISS": -0.56, "HSE06, relaxed": -0.39}, "notes": ["Adding this defect and undoing it lowered the cell by 0.06 eV in r²SCAN, so the search began again from the lower cell, in which the chosen O may have moved, and all values are counted from that.", "At charge +2, the film doesn't go back once the defect is undone, but in r²SCAN stays 0.06 eV over where it began.", "At charge +1, in r²SCAN, the highest filled level lies over the conduction edge or within 0.6 eV of it, so in a larger cell the band may take its electrons."], "note_on_the_runs": "A run of rough relaxations has up to four, with the time of all and the steps of the longest.", "run_times": ["rough r²SCAN relaxations of a search, in our DFT code, 24 runs (179 to 180 atoms): 73 to 737 s each on 8 vCPUs (AMD EPYC).", "relaxations with a learned potential, and not DFT, 3 runs (179 atoms): 5 to 6 s each on one shared H100.", "rough r²SCAN relaxations of a search, in our DFT code, 27 runs (179 to 180 atoms): 69 to 2,800 s each on 4 vCPUs (AMD EPYC, Intel Xeon).", "r²SCAN relaxation and single point, in our DFT code, 2 runs (180 atoms): 221 to 265 s each on 8 vCPUs (AMD EPYC).", "rough r²SCAN relaxations of a search, in our DFT code, 10 runs (179 to 180 atoms): 10 to 27 s each on one H100.", "r²SCAN relaxation and single point, in our DFT code, 6 runs (179 to 180 atoms): 12 to 18 s each on one H100.", "single points in HSE06, DD-PBE0, HISS, with the search for lower states, in our DFT code, 5 runs (179 to 180 atoms): 39 to 115 s each on one H100.", "HSE06 relaxation and single point, in our DFT code, 5 runs (179 to 180 atoms): 22 to 48 s each on one H100.", "the molecule O₂ in each method, in our DFT code (2 atoms): 82 s on one H200.", "r²SCAN force constants by finite differences, in our DFT code (180 atoms): 451 s on 8 vCPUs (AMD EPYC 9755).", "single points in r²SCAN, HSE06, DD-PBE0, HISS, with the search for lower states, in our DFT code (180 atoms): 138 s on one H100.", "single points in HSE06, with the search for lower states, in our DFT code (180 atoms): 41 s on one H100."]}